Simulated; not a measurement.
{"formula": "Cs3AcV2S8", "space_group": "P-3m1", "property": "relaxed structure and formation energy", "method": {"name": "r²SCAN+rVV10", "program": "dft", "known_error": "On compounds with a large volume per atom in our tests, it missed measured formation enthalpies by 0.06 eV per atom and volumes by 1.7% on average."}, "notes": ["A learned potential took the relaxation's first steps, and DFT finished it. No distortion of lower symmetry was looked for, except any that an order of spins or orbitals brings, so the crystal may be unstable against one.", "The values with spin–orbit coupling rest on a further run, with no atom moved. All the others leave it out.", "The hull is built from a list of measured and predicted phases of these elements, in the same method. Most of those were relaxed by a learned potential and then loosely by DFT, which in a few left the potential's cell as it was.", "In our tests the cohesive energies of 22 transition metals missed by 0.4 eV per atom on average, and a compound carries its elements' errors in proportion.", "A label such as Cs1 counts that element's sites, in the structure's order.", "The formation energy is relative to bcc Cs, fcc Ac, bcc V and orthorhombic S₈.", "Our list of phases has no other structure of this formula, so none was compared.", "Actinium has no stable isotope, so this crystal is radioactive.", "The gap in r²SCAN+rVV10 is typically 20 to 30% too narrow, by our tests."], "values": {"formation_energy_eV_per_atom": -1.457, "energy_above_hull_meV_per_atom": 74, "cohesive_energy_eV_per_atom": 4.36, "band_gap_eV": 1.6, "gap_is_direct": false, "least_direct_gap_eV": 1.65, "density_g_per_cm3": 3.58, "volume_Å3_per_atom": 32.59, "magnetic_order": "none", "formation_energy_with_spin_orbit_eV_per_atom": -1.457, "band_gap_with_spin_orbit_eV": 1.58, "least_direct_gap_with_spin_orbit_eV": 1.63, "dimensions_of_bonding": 3, "is_polar": false, "nearest_neighbours_Å": {"V–S": 2.06, "Ac–S": 2.91, "Cs–S": 3.44}, "neighbours": {"Cs1": "12 S (6 at 3.71 and 6 at 4.29 Å)", "Cs2": "10 S (1 at 3.44, 6 at 3.73 and 3 at 3.90 Å)", "Ac": "6 S at 2.91 Å [AcS₆ octahedron, angles 84 to 96°]", "V": "4 S (1 at 2.06 and 3 at 2.17 Å) [VS₄ tetrahedron]", "S1": "1 V at 2.06 Å and 4 Cs (1 at 3.44 and 3 at 4.29 Å)", "S2": "1 V at 2.17 Å, 1 Ac at 2.91 Å and 4 Cs (1 at 3.71, 2 at 3.73 and 1 at 3.90 Å)"}, "lowest_mixture_of_other_formulas": [{"formula": "Cs3VS4", "space_group": "Pnma", "share_of_atoms": 0.571, "formation_energy_eV_per_atom": -1.453, "structure_is_from": "the Materials Project"}, {"formula": "AcS2", "space_group": "Pnma", "share_of_atoms": 0.214, "formation_energy_eV_per_atom": -2.207, "structure_is_by_analogy": true}, {"formula": "V5S8", "space_group": "C2/m", "share_of_atoms": 0.155, "formation_energy_eV_per_atom": -1.218, "structure_is_from": "the Materials Project"}, {"formula": "VS4", "space_group": "C2/c", "share_of_atoms": 0.059, "formation_energy_eV_per_atom": -0.661, "structure_is_from": "the Materials Project"}], "energy_above_that_mixture_meV_per_atom": 74}, "structure": {"cell": {"a": 7.42, "c": 9.569}, "sites": [["Cs", "1a", 0, 0, 0], ["Cs", "2d", "1/3", "2/3", 0.3451], ["Ac", "1b", 0, 0, 0.5], ["V", "2d", "1/3", "2/3", 0.77], ["S", "2d", "1/3", "2/3", 0.9856], ["S", "6i", 0.1751, 0.8249, 0.6923]], "relaxed_in": "r²SCAN+rVV10", "before_relaxation": {"source": "a calculated one from the Alexandria database", "space_group": "P-3m1", "cell": {"a": 7.556, "c": 9.804}, "sites": [["Cs", "1a", 0, 0, 0], ["Cs", "2d", "1/3", "2/3", 0.3324], ["Ac", "1b", 0, 0, 0.5], ["V", "2d", "1/3", "2/3", 0.7584], ["S", "2d", "1/3", "2/3", 0.9707], ["S", "6i", 0.176, 0.824, 0.684]]}}, "notes_on_the_results": {"notes": ["Through its 6 S, Ac shares corners with 6 V. Through its 4 S, V shares corners with 3 Ac. That count leaves out Cs.", "No moments survive from a start with parallel spins.", "The band gap is indirect, from M to Γ. The least direct gap lies at M."]}, "run_times": {"relaxation_and_ground_state": ["The learned potential PET-OMat, first guess at the structure, which DFT may not use (14 atoms): 7 s on 4 vCPUs (AMD EPYC).", "r²SCAN+rVV10 single point, 3 runs (14 atoms): from 40 s (18 k-points) to 1.7 min (18 k-points, spin-polarised) on 4 vCPUs (Intel Xeon), summing to 3.8 min.", "r²SCAN+rVV10 relaxation (14 atoms, 18 k-points, 6 steps): 3.4 min on 4 vCPUs (Intel Xeon).", "r²SCAN+rVV10 single point with band energies (14 atoms, 18 k-points, bands at 25 k-points): 8 s on 16 vCPUs (AMD EPYC).", "r²SCAN+rVV10 single point with band energies (14 atoms, 18 k-points, bands at 8 k-points): 63 s on 4 vCPUs (Intel Xeon).", "r²SCAN+rVV10+SOC single point with band energies (14 atoms, 18 k-points, bands at 7 k-points): 58 s on 16 vCPUs (Intel Xeon).", "Together these used 51 vCPU-minutes."]}}